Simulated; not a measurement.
{"reaction": "[Cu(H₂O)₆]²⁺ + C₄H₅NO₄²⁻ ⇌ [Cu(C₄H₅NO₄)(H₂O)₂] + 4 H₂O", "what": "Binding of C₄H₅NO₄²⁻, to give Cu(II) with 1 × L-aspartate, at a net charge of 0", "ligand": {"name": "L-aspartate", "as_a_neutral_molecule": "C₄H₇NO₄", "SMILES_without_its_movable_protons,_and_with_its_donors_numbered": "[NH2:1][C@@H](CC([O-:4])=[O:5])C([O-:2])=[O:3]"}, "about": "An equilibrium in water at 25 °C and infinite dilution, of the sort that decides what wet etches, cleans and polishes dissolve and keep in solution. A complex here has one central atom, and is given in its lowest form found, with whatever number of bound waters that has. Ions and ligands are crossed to fill series, so many of these species would really precipitate, polymerise or react further, or form too slowly to be seen, and none of that is considered.", "series": ["Binding of C₄H₅NO₄²⁻, to give M(II) with 1 × L-aspartate, at a net charge of 0", "Binding of L, with a charge of −2, to give Cu(II) with 1 × L, at a net charge of 0", "Binding of C₄H₅NO₄²⁻, to give Cu(II) with n × L-aspartate, at a net charge of +2 − 2n"], "method": {"solvent": "There are two models of the water, both inside a continuum. The fuller one gives each solute 12 explicit outer waters, beyond any that are bound to its centre. The other has no outer waters. The continuum has no hydrogen bonds, and hydrates small or highly charged ions too weakly, so without outer waters a reaction that neutralises charge is often too favourable by many powers of ten.", "structures": "The learned potential OrbMol-v2, with a cheap continuum and corrections from DFT, searched the number of bound waters, the donors, the protons' places, the shape and the conformation. The lowest forms were then relaxed in B3LYP-D4 by PySCF, in C-PCM water with SMD's radii, with def2-SVP on H to F, def2-TZVP on heavier atoms (less the main groups' f functions), and diffuse functions on N, chalcogens and halogens. They were ranked by their free energy in ωB97M-V, the main method, less 8 kJ/mol for each bound water, which is our estimate of its gain from outer waters. The lowest was given outer waters, as were any close second and any likely form with one or two more bound waters, which may last only among outer ones. The lowest of those was then taken, by that method and the potential's vibrations, or by DFT's own where those were in doubt. It's used in every method. The model with no outer waters uses the form from which that cluster was begun, which needn't be its own lowest. Except under its clusters, a species is described below as it is with no outer waters.", "outer_waters": "The learned potential searched about 250 arrangements of the outer waters on that form, and B3LYP-D4 relaxed the whole of the likeliest cluster in which the solute keeps its protons and ligands. Its vibrations are from one-sided differences of DFT's forces, less the potential's estimate of their anharmonic error. A solute X has the chemical potential of X(H₂O)₁₂, less that of (H₂O)₁₂ at a twelfth of the liquid's concentration. One minimum so stands for the liquid's many arrangements. Bound waters may come off as it relaxes, which leaves more than 12 outer ones, and those further ones are subtracted at water's own chemical potential. The solute's conformation isn't searched again among the waters, so it may keep an inner hydrogen bond that they would really open. A free ligand, or an ion with only water's ligands, usually has the mean of two or three independent searches. Any CCSD(T) value with outer waters is ωB97M-V's, plus what CCSD(T) changes in the reaction without them, in which each proton is for this counted as H₃O⁺ less H₂O. There is none if a species has another form among the waters.", "free_energies": "All methods share the terms for nuclear motion: a rigid rotor with B3LYP-D4's unscaled harmonic vibrations, from differences of its forces, with Grimme's free-rotor entropy for modes under about 100 cm⁻¹. Small imaginary wavenumbers, which waters' nearly free turns often give, count as real. The terms include the spin's multiplicity and the symmetry number, which for a complex and its clusters is that of its donors on the nearest ideal polyhedron, halved if it's chiral and its ligand isn't. A linear complex has the whole molecule's, if that is larger. Other forms, conformers and orbital degeneracy aren't counted. Solutes are at 1 mol/L, and water is the pure liquid.", "energies": "Final energies are single points by PySCF, in the def2-TZVPD basis with density fitting, in SMD's continuum of water at 25 °C, with SMD18's radii for Br and I and at least 2 Å for each metal. Elements past Kr have def2's scalar-relativistic core potentials, and there is no other relativity, no spin–orbit coupling and no counterpoise correction. The second continuum is C-PCM, with 1.2 times the van der Waals radii (1.32 Å for H, and at least 2.4 Å for metals) and no surface tensions. The values in a vacuum are on the same structures. There most ions with two or more negative charges don't bind their last electrons, which only the basis holds in. ωB97M-V was repeated in def2-QZVPPD, as a check of the basis. Psi4 repeated ωB97M-V as a second code, with PCMSolver's IEF-PCM on the same spheres, in the median of five tilings. It began from PySCF's orbitals in a small basis, and took from PySCF SMD's surface tensions and any core potentials' integrals. Open shells are unrestricted. Several fillings of the centre's open shell were tried where its levels lie close.", "water": "With outer waters, a water molecule's chemical potential is the step from (H₂O)₁₂ to (H₂O)₁₃, by the means of about 16 searches of each. Without them, it's that of one molecule in the continuum, at 55.34 mol/L.", "properties": "Charges, spins and Wiberg's bond orders are of ωB97M-V's orbitals in SMD, in intrinsic atomic orbitals that are built on the free atoms' Hartree–Fock orbitals. The frontier levels are that calculation's too, where the lowest empty one is often a diffuse state, and the dipole is about the centre of mass.", "tests": "Of 464 species that were searched again with twice the starts, 13 came out over 14 kJ/mol lower with outer waters, which is 2.5 powers of ten in a constant, and 13 as much higher. The largest fall was 25 kJ/mol. Of 925 searches of outer waters on ions that had several, 1 ended over 25 kJ/mol above their middle one, or the lower of two. Such a stray is left out, but wouldn't be noticed in a complex with a ligand, which nearly always has only one. In 189 reactions with no outer waters, ωB97M-V/def2-QZVPPD was 2.9 kJ/mol from the main method on average (4.2% of their free energies' mean size). In 189 reactions with no outer waters, ωB97M-V by Psi4 was 0.9 kJ/mol from the main method on average (1.3% of their free energies' mean size).", "runs": "The runs below include those on rival forms, whose warnings needn't apply to the forms that are used."}, "results": [{"model": "with 12 outer waters", "equation": "[Cu(H₂O)₆]²⁺ + C₄H₅NO₄²⁻ ⇌ [Cu(C₄H₅NO₄)(H₂O)₂] + 4 H₂O", "known_error": "Against 553 binding constants that were measured, or follow from measured constants, ωB97M-V's values with 12 outer waters were 2.5 powers of ten off on average (50% of their mean size), with a mean error of +1.8. The other methods' average misses were: PBE0-D3(BJ) 3.3, r²SCAN-D4 2.9, CCSD(T) 2.5 (on 131). Between like-charged cases that differ only in the ion or the ligand, the 2741 changes were off by 67% of their measured mean size, and 92% of the 1754 of a power of ten or more had the right sign. Within one oxidation state, the 2708 changes were off by 67% of their measured mean size, and 92% of the 1736 of a power of ten or more had the right sign. The check of ωB97M-V, whose marks were 2 powers of ten, 50% and 85%, was missed. For the 80 with a ligand that we class, like this one, as binding by three or more donors, the mean error was +6.2, with a standard deviation of 4.0. For the 77 with this case's charges, the mean error was +2.1, with a standard deviation of 2.1. For the 59 with this ion, the mean error was +2.8, with a standard deviation of 2.0. Too few have this ligand to give an error for those.", "scatter": "Independent searches of one solute's outer waters scatter by about 6 kJ/mol, which here is a standard deviation of about 1.3 in the value.", "log₁₀ K of binding": {"ωB97M-V": 14.4, "PBE0-D3(BJ)": 18.4, "r²SCAN-D4": 16.9}, "agreement": "The 3 methods agree in sign, and span 4.0, or 28% of ωB97M-V's value. They share the structures and the model of the water, whose errors aren't in that spread."}, {"model": "with no outer waters", "equation": "[Cu(H₂O)₆]²⁺ + C₄H₅NO₄²⁻ ⇌ [Cu(C₄H₅NO₄)(H₂O)₂] + 4 H₂O", "known_error": "Against 553 binding constants that were measured, or follow from measured constants, ωB97M-V's values with no outer waters were 9.3 powers of ten off on average (185% of their mean size), with a mean error of +9.3. The other methods' average misses were: PBE0-D3(BJ) 10.0, r²SCAN-D4 10.1, LC-ωPBE-D3(BJ) 10.4, CCSD(T) 9.1 (on 188). Between like-charged cases that differ only in the ion or the ligand, the 2741 changes were off by 121% of their measured mean size, and 93% of the 1754 of a power of ten or more had the right sign. Within one oxidation state, the 2708 changes were off by 120% of their measured mean size, and 93% of the 1736 of a power of ten or more had the right sign. The check of ωB97M-V, whose marks were 2 powers of ten, 50% and 85%, was missed. For the 80 with a ligand that we class, like this one, as binding by three or more donors, the mean error was +16.8, with a standard deviation of 9.9. For the 77 with this case's charges, the mean error was +10.2, with a standard deviation of 3.4. For the 59 with this ion, the mean error was +9.6, with a standard deviation of 5.4. Too few have this ligand to give an error for those.", "log₁₀ K of binding": {"ωB97M-V": 21.5, "PBE0-D3(BJ)": 23.1, "r²SCAN-D4": 23.5, "LC-ωPBE-D3(BJ)": 24.9}, "agreement": "The 4 methods agree in sign, and span 3.4, or 16% of ωB97M-V's value. They share the structures and the model of the water, whose errors aren't in that spread.", "in_another_continuum": {"ωB97M-V in C-PCM": 28.7}, "repeats": {"ωB97M-V": 21.54, "ωB97M-V/def2-QZVPPD": 21.69, "ωB97M-V by Psi4": 21.56}}], "free_energy's_parts_kJ_per_mol": {"ωB97M-V energy in a vacuum": -1457.6, "ωB97M-V SMD solvation": 1391.7, "B3LYP-D4 nuclear motion, with spin and symmetry": -57.1, "total with no outer waters": -123.0, "ωB97M-V change to the model with outer waters": 40.8, "total with 12 outer waters": -82.2}, "species": [{"species": "[Cu(H₂O)₆]²⁺", "spin": "doublet", "spins_tried": ["doublet"], "ωB97M-V_⟨S²⟩": 0.751, "coordination_number": 6, "shape": "octahedral", "bonds_to_the_centre": [{"donor": "H₂O", "B3LYP-D4_lengths_Å": [2.022, 2.025, 2.027, 2.028, 2.302, 2.309], "ωB97M-V_bond_orders": [0.18, 0.18, 0.18, 0.18, 0.07, 0.07]}], "ωB97M-V_charges_e": {"Cu": 1.49, "H₂O, on average": 0.09}, "ωB97M-V_spin_on_the_centre": 0.81, "most_positive_proton": {"on": "O", "ωB97M-V_charge_e": 0.442, "B3LYP-D4_bond_length_Å": 0.973}, "ωB97M-V_levels_eV": {"highest filled": -11.1, "lowest empty": -1.126}, "ωB97M-V_dipole_D": 3.8, "ωB97M-V_SMD_solvation_energy_kJ_per_mol": -919.8, "B3LYP-D4_zero_point_energy_kJ_per_mol": 385.2, "B3LYP-D4_symmetric_stretch_of_the_bonds_to_the_centre_cm⁻¹": 373, "symmetry_number": 24, "searched": {"relaxations by the learned potential": 264, "constitutions ranked by DFT": 8, "forms that DFT began to relax": 6}, "other_forms": [{"form": "[Cu(H₂O)₅]²⁺", "spin": "doublet", "shape": "square pyramidal", "donors": {"H₂O": 5}, "free_energy_above_it_with_no_outer_waters_kJ_per_mol": {"ωB97M-V": 5.5, "PBE0-D3(BJ)": 2.9, "r²SCAN-D4": 5.8, "LC-ωPBE-D3(BJ)": -0.2}}, {"form": "[Cu(H₂O)₄]²⁺", "spin": "doublet", "shape": "square planar", "donors": {"H₂O": 4}, "free_energy_above_it_with_no_outer_waters_kJ_per_mol": {"ωB97M-V": 33.1, "PBE0-D3(BJ)": 29.0, "r²SCAN-D4": 35.6, "LC-ωPBE-D3(BJ)": 23.6}}], "its_clusters_with_outer_waters": [{"hydrogen_bonds_given_to_the_outer_waters": 12, "hydrogen_bonds_taken_from_them": 5, "ωB97M-V_charge_on_them_e": 0.58, "B3LYP-D4_bonds_to_the_centre_Å": {"H₂O": [2.018, 2.023, 2.03, 2.035, 2.403, 2.435]}, "ωB97M-V_chemical_potential_less_that_with_no_outer_waters_kJ_per_mol": -25.5}, {"hydrogen_bonds_given_to_the_outer_waters": 12, "hydrogen_bonds_taken_from_them": 4, "ωB97M-V_charge_on_them_e": 0.6, "B3LYP-D4_bonds_to_the_centre_Å": {"H₂O": [1.963, 1.994, 2.066, 2.082, 2.33, 2.508]}, "ωB97M-V_chemical_potential_less_that_with_no_outer_waters_kJ_per_mol": -27.8}, {"hydrogen_bonds_given_to_the_outer_waters": 12, "hydrogen_bonds_taken_from_them": 4, "ωB97M-V_charge_on_them_e": 0.62, "B3LYP-D4_bonds_to_the_centre_Å": {"H₂O": [2.004, 2.019, 2.022, 2.033, 2.425, 2.428]}, "ωB97M-V_chemical_potential_less_that_with_no_outer_waters_kJ_per_mol": -25.9}]}, {"species": "C₄H₅NO₄²⁻", "spin": "singlet", "most_positive_proton": {"on": "N", "ωB97M-V_charge_e": 0.29, "B3LYP-D4_bond_length_Å": 1.021}, "ωB97M-V_most_negative_donor's_charge_e": -0.79, "ωB97M-V_levels_eV": {"highest filled": -8.941, "lowest empty": 1.129}, "ωB97M-V_dipole_D": 2.37, "ωB97M-V_SMD_solvation_energy_kJ_per_mol": -837.8, "B3LYP-D4_zero_point_energy_kJ_per_mol": 254.8, "symmetry_number": 1, "searched": {"relaxations by the learned potential": 220, "constitutions ranked by DFT": 1, "forms that DFT began to relax": 4}, "its_clusters_with_outer_waters": [{"hydrogen_bonds_given_to_the_outer_waters": 0, "hydrogen_bonds_taken_from_them": 10, "ωB97M-V_charge_on_them_e": -0.73, "ωB97M-V_chemical_potential_less_that_with_no_outer_waters_kJ_per_mol": -39.3}, {"hydrogen_bonds_given_to_the_outer_waters": 0, "hydrogen_bonds_taken_from_them": 10, "ωB97M-V_charge_on_them_e": -0.72, "ωB97M-V_chemical_potential_less_that_with_no_outer_waters_kJ_per_mol": -39.4}, {"hydrogen_bonds_given_to_the_outer_waters": 0, "hydrogen_bonds_taken_from_them": 9, "ωB97M-V_charge_on_them_e": -0.73, "ωB97M-V_chemical_potential_less_that_with_no_outer_waters_kJ_per_mol": -26.5}]}, {"species": "[Cu(C₄H₅NO₄)(H₂O)₂]", "spin": "doublet", "spins_tried": ["doublet"], "ωB97M-V_⟨S²⟩": 0.752, "coordination_number": 5, "shape": "square pyramidal", "opposite_each_other": ["H₂O and carboxyl O (like atom 2) of C₄H₅NO₄", "H₂O and carboxyl O (like atom 4) of C₄H₅NO₄"], "bonds_to_the_centre": [{"donor": "carboxyl O (like atom 4) of C₄H₅NO₄", "B3LYP-D4_lengths_Å": [1.954], "ωB97M-V_bond_orders": [0.25]}, {"donor": "carboxyl O (like atom 2) of C₄H₅NO₄", "B3LYP-D4_lengths_Å": [1.999], "ωB97M-V_bond_orders": [0.22]}, {"donor": "amine N of C₄H₅NO₄", "B3LYP-D4_lengths_Å": [2.211], "ωB97M-V_bond_orders": [0.09]}, {"donor": "H₂O", "B3LYP-D4_lengths_Å": [2.031, 2.05], "ωB97M-V_bond_orders": [0.16, 0.15]}], "ωB97M-V_charges_e": {"Cu": 1.43, "C₄H₅NO₄": -1.62, "H₂O, on average": 0.09}, "ωB97M-V_spin_on_the_centre": 0.76, "most_positive_proton": {"on": "O", "ωB97M-V_charge_e": 0.44, "B3LYP-D4_bond_length_Å": 0.972}, "ωB97M-V_levels_eV": {"highest filled": -9.634, "lowest empty": -0.579}, "ωB97M-V_dipole_D": 21.99, "ωB97M-V_SMD_solvation_energy_kJ_per_mol": -242.8, "B3LYP-D4_zero_point_energy_kJ_per_mol": 395.4, "symmetry_number": 1, "searched": {"relaxations by the learned potential": 264, "constitutions ranked by DFT": 32, "forms that DFT began to relax": 9}, "other_forms": [{"form": "[Cu(C₄H₅NO₄)(H₂O)₄]", "spin": "doublet", "shape": "octahedral", "donors": {"amine N of C₄H₅NO₄": 1, "carboxyl O (like atom 4) of C₄H₅NO₄": 1, "H₂O": 4}, "free_energy_above_it_with_no_outer_waters_kJ_per_mol": {"ωB97M-V": 1.6, "PBE0-D3(BJ)": 3.1, "r²SCAN-D4": -0.9, "LC-ωPBE-D3(BJ)": 7.1}}, {"form": "[Cu(C₄H₅NO₄)(H₂O)₃]", "spin": "doublet", "shape": "square pyramidal", "donors": {"amine N of C₄H₅NO₄": 1, "carboxyl O (like atom 4) of C₄H₅NO₄": 1, "H₂O": 3}, "free_energy_above_it_with_no_outer_waters_kJ_per_mol": {"ωB97M-V": 2.0, "PBE0-D3(BJ)": -0.1, "r²SCAN-D4": -2.0, "LC-ωPBE-D3(BJ)": 2.1}}], "B3LYP-D4_harmonic_wavenumbers_cm⁻¹": "32 59 68 96 102 136 152 166 179 192 213 242 266 289 352 354 370 407 456 469 488 524 550 609 615 655 682 728 830 861 899 946 993 1014 1113 1166 1228 1329 1336 1353 1377 1405 1418 1575 1584 1598 1603 1638 3052 3070 3118 3489 3563 3738 3740 3812 3816", "B3LYP-D4_atoms_Å": "Cu 0.000 0.000 0.000; N 0.506 -2.066 0.604; C 1.574 -2.317 -0.375; C 0.981 -2.642 -1.754; C 0.106 -1.605 -2.463; O -0.314 -0.555 -1.847; O -0.201 -1.830 -3.647; C 2.509 -1.093 -0.470; O 1.981 0.060 -0.260; O 3.700 -1.262 -0.772; H 0.873 -2.109 1.557; H -0.221 -2.780 0.533; H 2.204 -3.172 -0.084; H 0.360 -3.550 -1.659; H 1.795 -2.904 -2.445; O 0.230 1.078 1.705; O -1.992 0.470 0.106; H -2.404 0.358 0.979; H -0.446 0.922 2.386; H 1.083 0.897 2.135; H -2.523 -0.065 -0.507", "forms_compared_with_outer_waters": {"about": "Each is from its own search, and as DFT left it. Their free energies are by ωB97M-V and the learned potential's vibrations, and are unsure by about 10 kJ/mol. ", "forms": [{"form": "[Cu(C₄H₅NO₄)(H₂O)₂]", "spin": "doublet", "shape": "square pyramidal", "donors": {"amine N of C₄H₅NO₄": 1, "carboxyl O (like atom 4) of C₄H₅NO₄": 1, "carboxyl O (like atom 2) of C₄H₅NO₄": 1, "H₂O": 2}, "free_energy_kJ_per_mol": 0}, {"form": "[Cu(C₄H₅NO₄)(H₂O)₃]", "spin": "doublet", "shape": "square pyramidal", "free_energy_kJ_per_mol": 7}]}, "its_clusters_with_outer_waters": [{"hydrogen_bonds_given_to_the_outer_waters": 5, "hydrogen_bonds_taken_from_them": 7, "ωB97M-V_charge_on_them_e": -0.07, "B3LYP-D4_bonds_to_the_centre_Å": {"amine N of C₄H₅NO₄": [1.996], "carboxyl O (like atom 2) of C₄H₅NO₄": [2.004], "carboxyl O (like atom 4) of C₄H₅NO₄": [2.301], "H₂O": [1.987, 2.008]}, "ωB97M-V_chemical_potential_less_that_with_no_outer_waters_kJ_per_mol": -56.7}], "the_first_cluster's_B3LYP-D4_atoms_Å": "Cu 0.000 0.000 0.000; N 0.136 -1.886 -0.638; C 1.273 -1.886 -1.581; C 0.809 -1.549 -3.002; C 0.087 -0.216 -3.172; O 0.089 0.613 -2.216; O -0.480 0.004 -4.278; C 2.333 -0.904 -1.059; O 1.996 -0.160 -0.071; O 3.455 -0.853 -1.596; H 0.327 -2.461 0.198; H -0.713 -2.251 -1.076; H 1.750 -2.878 -1.614; H 0.148 -2.351 -3.365; H 1.678 -1.540 -3.678; O 0.158 1.792 0.843; O -1.984 -0.042 0.308; H -2.323 0.887 0.402; H -0.691 2.289 0.765; H 0.867 2.340 0.387; H -2.469 -0.447 -0.474; O 1.962 3.237 -0.461; H 2.753 2.719 -0.743; H 1.429 3.359 -1.280; O 2.475 -1.123 2.517; H 2.243 -0.423 3.145; H 2.395 -0.705 1.634; O -2.414 2.598 0.425; H -3.032 3.102 0.975; H -2.540 2.906 -0.519; O -3.160 -1.077 -1.804; H -3.174 -0.361 -2.488; H -4.087 -1.328 -1.674; O -2.939 0.960 -3.622; H -2.044 0.711 -3.971; H -3.529 0.967 -4.391; O 0.180 3.256 -2.582; H 0.123 2.262 -2.548; H 0.481 3.471 -3.478; O -0.916 -1.924 -6.163; H -1.835 -2.197 -6.024; H -0.746 -1.251 -5.459; O 4.226 1.840 -1.333; H 4.045 0.874 -1.384; H 4.953 1.923 -0.697; O 0.439 -3.025 2.106; H 1.136 -2.368 2.326; H -0.409 -2.572 2.314; O -2.567 3.305 -2.151; H -2.784 2.498 -2.673; H -1.609 3.442 -2.335; O 4.259 -2.647 -3.550; H 5.157 -2.900 -3.290; H 3.964 -2.021 -2.849; O -2.020 -1.744 2.530; H -2.080 -1.100 1.790; H -2.049 -1.204 3.334"}], "run_times": ["a search by a learned potential (OrbMol-v2, with a cheap continuum), with single points by B3LYP-D4 in C-PCM water in PySCF, 2 runs (3 to 19 atoms): 18 to 197 s each on 8 vCPUs (AMD EPYC).", "relaxation of the likeliest forms by B3LYP-D4 in C-PCM water, in PySCF, 2 runs (14 to 19 atoms): 170 to 597 s each on 8 vCPUs (AMD EPYC, Intel Xeon).", "a search by a learned potential (OrbMol-v2, with a cheap continuum), with single points and forces by B3LYP-D4 in C-PCM water in PySCF (19 atoms): 230 s on 8 vCPUs (AMD EPYC).", "relaxation of the likeliest forms by B3LYP-D4 in C-PCM water, in PySCF (3 atoms): 17 s on 4 vCPUs (AMD EPYC).", "vibrations by B3LYP-D4 in C-PCM water, in PySCF, 2 runs (3 to 14 atoms): 5 to 383 s each on 4 vCPUs (AMD EPYC).", "def2-TZVPD single points in PySCF, in four functionals in SMD water, and in ωB97M-V also in C-PCM and a vacuum, 10 runs (3 to 24 atoms): 11 to 2,309 s each on 4 vCPUs (AMD EPYC, Intel Xeon).", "vibrations by B3LYP-D4 in C-PCM water, in PySCF, 5 runs (13 to 24 atoms): 98 to 1,107 s each on 16 vCPUs (AMD EPYC, Intel Xeon).", "a search of outer waters by a learned potential (OrbMol-v2, with a cheap continuum), 8 runs (50 to 63 atoms): 783 to 1,564 s each on 32 vCPUs (AMD EPYC, Intel Xeon).", "relaxation with outer waters by B3LYP-D4 in C-PCM water, in PySCF, 6 runs (50 to 55 atoms): 674 to 1,263 s each on 16 vCPUs (AMD EPYC).", "vibrations with outer waters by B3LYP-D4 in C-PCM water, in PySCF, 19 runs (50 to 57 atoms): 1,086 to 5,300 s each on 32 vCPUs (AMD EPYC, Intel Xeon).", "def2-TZVPD single points in PySCF, in three functionals in SMD water, 6 runs (50 to 55 atoms): 799 to 1,498 s each on 16 vCPUs (AMD EPYC, Intel Xeon).", "a search by a learned potential (OrbMol-v2, with a cheap continuum), with single points by B3LYP-D4 in C-PCM water in PySCF (14 atoms): 105 s on 16 vCPUs (AMD EPYC).", "a search by a learned potential (OrbMol-v2, with a cheap continuum), with single points and forces by B3LYP-D4 in C-PCM water in PySCF (30 atoms): 1,133 s on 16 vCPUs (AMD EPYC).", "relaxation of the likeliest forms by B3LYP-D4 in C-PCM water, in PySCF, 2 runs (27 atoms): 276 to 1,167 s each on 16 vCPUs (AMD EPYC, Intel Xeon).", "def2-TZVPD single points in PySCF, in four functionals in SMD water, and in ωB97M-V also in C-PCM and a vacuum, 2 runs (27 atoms): 1,273 to 1,347 s each on 8 vCPUs (AMD EPYC, Intel Xeon).", "vibrations by B3LYP-D4 in C-PCM water, in PySCF (27 atoms): 964 s on 32 vCPUs (Intel Xeon).", "relaxation with outer waters by B3LYP-D4 in C-PCM water, in PySCF, 2 runs (57 to 63 atoms): 1,173 to 1,475 s each on 32 vCPUs (AMD EPYC).", "def2-TZVPD single points in PySCF, in three functionals in SMD water, 2 runs (57 to 63 atoms): 1,309 to 1,852 s each on 32 vCPUs (Intel Xeon).", "ωB97M-V/def2-QZVPPD single point in SMD water, in PySCF (19 atoms): 185 s on 8 vCPUs (AMD EPYC).", "ωB97M-V/def2-QZVPPD single point in SMD water, in PySCF, 2 runs (3 to 14 atoms): 8 to 228 s each on 4 vCPUs (AMD EPYC).", "ωB97M-V/def2-QZVPPD single point in SMD water, in PySCF (21 atoms): 299 s on 16 vCPUs (Intel Xeon)."]}